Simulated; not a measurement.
{"formula": "Cu2CoGaO4", "space_group": "P-3m1", "property": "refractive index and optical absorption", "method": {"name": "r²SCAN+U by independent particles, moved to HSE06's gap, without excitons, local fields, phonons or spin–orbit coupling", "program": "dft"}, "notes": ["The onsets share the error of HSE06's gap. In our tests on eight compounds of Cr, Fe, Co or Ni without moments, HSE06's gap was always wider than the measured one, by 0.5 to 2.3 eV, about as much as it lay above plain r²SCAN's.", "Coordinates of k are in the reciprocal axes of the conventional cell.", "The remaining notes are on the crystal's structure and ground state.", "r²SCAN binds monovalent Cu in oxides too weakly against divalent Cu and the metal, by about 0.1 eV for each Cu atom in our test against measurement. So it makes Cu₂O unstable against CuO and Cu, though the real one is stable.", "r²SCAN+U puts Cu's and Ag's filled d levels too high, so such a compound's gap is typically 0.8 to 1.5 eV too narrow, and can close."], "caution": "Some of these results are doubtful; see the notes after them.", "structure": {"cell": {"a": 2.904, "c": 11.331}, "sites": [["Cu", "2d", "1/3", "2/3", 0.2452], ["Co", "1a", 0, 0, 0], ["Ga", "1b", 0, 0, 0.5], ["O", "2d", "1/3", "2/3", 0.0841], ["O", "2d", "1/3", "2/3", 0.4091]], "relaxed_in": "r²SCAN+U (U = 2.3 eV on Co)", "starting_structure": "a calculated one from the Open Quantum Materials Database"}, "values": {"refractive_index_at_long_wavelengths": 2.48, "electronic_permittivity": 6.14, "refractive_index_at_589_nm": 2.69, "refractive_index_at_589_nm_by_polarisation": {"across c": 2.78, "along c": 2.48}, "birefringence_at_long_wavelengths": 0.217, "birefringence_at_589_nm": 0.299, "abbe_number": null, "onset_of_direct_absorption_at_1_per_μm_eV": 3.13, "onset_above_band_gap_eV": 0.58, "onset_of_direct_absorption_at_10_per_μm_eV": 3.13, "direct_absorption_at_589_nm_per_μm": 0, "efficiency_of_an_ideal_solar_cell_0.5_μm_thick_by_direct_absorption_percent": 2.5}, "ground_state": {"method": "r²SCAN+U", "program": "dft", "energy_above_hull_meV_per_atom": 21, "magnetic_order": "none"}, "notes_on_the_results": {"notes": ["The shift to HSE06's gap, of 1.15 eV, is probably set by d or f levels. It would then be false for the other transitions, and this spectrum far from the real one.", "Every transition is moved up by 1.15 eV, which makes the least direct gap 3.13 eV, as in HSE06. The band gap in HSE06 is 2.55 eV, and without phonons nothing is absorbed between the two.", "The transition across r²SCAN+U's least direct gap, at a point near k = (0.43, 0, 0.33), is weak: its Kane energy 2|p|²/m is 0.65 eV, as a mean over polarisations (0.96 across c and 0.01 along c). The first transition at that point whose mean Kane energy is 1 eV or more lies 1.62 eV higher. But absorption is strong just above that gap, so the transition across the least direct gap doesn't describe the edge.", "Up to 10 eV, the mean ε₂, smoothed by 0.1 eV, has 5 peaks, of which the lowest in energy and the most prominent are 7.6 at 3.3 eV, 10 at 4.6 eV, 7.9 at 5.7 eV and 4.2 at 7.0 eV.", "The mean index rises by 0.2165 from 656 to 486 nm, for an Abbe number of 7.8, which doesn't count, since with phonons the crystal would absorb some of that light across its indirect gap.", "Sunlight (AM1.5G) offers 5.6 mA/cm² above the band gap of 2.55 eV, of which a film 500 nm thick on a mirror, with no reflection at its front, absorbs 1.2 by direct transitions. With only the radiative loss of a perfect absorber with that gap, a film's efficiency would be 2.5%. With so indirect a gap a real film also absorbs with a phonon's help, as silicon does, and could be far more efficient.", "If this gap lies between the filled and the empty d levels of Co, HSE06 may overstate it, since in pyrite it sets such levels over 1 eV farther apart than GW does (Zhang and Jiang, 2021, Front. Chem. 9, 747972). The onsets would then be too high, and the index too low."], "on_the_method": {"known_error": "In our test on pyrite, in which so large a shift was set by d levels, this method put the edge of absorption over 1 eV too high."}}, "run_times": {"this_property": ["HSE06 single point with band energies (8 atoms, 225 k-points, bands at 8 k-points): 17 s on 16 vCPUs (Intel Xeon).", "r²SCAN+U single point with independent-particle optics (8 atoms, 676 k-points, 72 bands, k·p interpolation between the k-points): 55 s on 4 vCPUs (Intel Xeon).", "r²SCAN+U single point with independent-particle optics (8 atoms, 676 k-points, 1 k-point for the optics, 17 empty bands): 21 s on 4 vCPUs (Intel Xeon).", "Together these used 9.6 vCPU-minutes."]}}